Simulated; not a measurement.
{"formula": "Ba3CoN2F", "space_group": "P4/mmm", "property": "Bader charges", "method": {"name": "r²SCAN, with Bader's analysis of the density", "program": "our DFT code", "known_error": "In our tests on over 100 crystals, our DFT code's and VASP's mean charges of an element differed by 0.01 e in the median, and by about 0.3 e at most, in perchlorates, where our DFT code's match a calculation with all the electrons."}, "notes": ["A Bader charge is not an oxidation state: in a salt it's usually smaller, and in an alloy it also counts how the atoms share the space.", "Our own script averages the atoms' charges, and gives any maximum of the density on a bond between two like atoms of a non-metal or metalloid to those atoms.", "Electrons between the atoms, as in an electride, count as an atom's unless the density has a maximum there.", "The remaining notes are on the crystal's structure and ground state.", "A non-collinear magnetic order, of which none was calculated, may be lower.", "r²SCAN can give a metal moments that are too large, or that the real one lacks, and can choose the wrong order."], "caution": "The crystal's structure or ground state is in some doubt; see the notes after the results.", "values": {"mean_charges_e": {"Ba": 1.33, "Co": 0.23, "N": -1.66, "F": -0.88}, "mean_basin_volumes_Å3": {"Ba": 26.3, "Co": 19.1, "N": 18.2, "F": 15.3}}, "structure": {"cell": {"a": 4.079, "c": 9.003}, "sites": [["Ba", "1a", 0, 0, 0], ["Ba", "2h", 0.5, 0.5, 0.3082], ["Co", "1b", 0, 0, 0.5], ["N", "2g", 0, 0, 0.3003], ["F", "1c", 0.5, 0.5, 0]], "relaxed_in": "r²SCAN", "starting_structure": "a calculated one, made by putting other elements into a structure from the Materials Project or the Crystallography Open Database and relaxing it with the learned potential PET-OMat"}, "ground_state": {"method": "r²SCAN", "program": "our DFT code", "energy_above_hull_meV_per_atom": 84, "magnetic_order": "antiferromagnetic"}, "notes_on_the_results": {"notes": ["The remaining notes are on the crystal's structure and ground state.", "Without a U, r²SCAN may turn an insulating nitride with moments into a metal: in our tests HSE06 opened a gap of over 0.3 eV in 12 of 40 such metals."]}, "run_times": {"this_property": ["Our DFT code, r²SCAN single point with Bader charges (14 atoms, 288 k-points, spin-polarised): 49 s on 16 vCPUs (AMD EPYC)."]}}